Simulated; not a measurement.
{"formula": "NaPuCl6", "space_group": "P-31m", "property": "refractive index and optical absorption", "method": {"name": "r²SCAN+rVV10 by independent particles, moved to HSE06's gap, without excitons, local fields, phonons or spin–orbit coupling", "program": "dft", "known_error": "We have no test on magnets, and in our tests on 54 other crystals with direct gaps over 1.2 eV, it missed the refractive index measured below the gap by 3% on average."}, "notes": ["Spin–orbit coupling, which is left out, splits a partly filled f shell, and may change the gap and this spectrum markedly.", "The onsets share the error of HSE06's gap. We have no test on such magnets, and in our tests on four magnetic dioxides of actinides HSE06 missed the measured gap by 0.3 eV on average.", "The remaining notes are on the crystal's structure and ground state.", "A partly filled 5f shell has several states in r²SCAN, and a calculation can end in one that is up to 0.1 eV per atom above the lowest, with another gap and another ranking of the magnetic orders.", "r²SCAN puts the filled 5f levels of plutonium too high and the empty ones too low, so the real gap may be much wider than r²SCAN's, as it was by 1.5 to 2 eV in our tests of three dioxides.", "r²SCAN+rVV10 can choose the wrong magnetic order, or give one to a crystal that really has none."], "caution": "Some of these results are doubtful; see the notes after them.", "values": {"refractive_index_at_long_wavelengths": 1.89, "electronic_permittivity": 3.57, "refractive_index_at_589_nm": 2.08, "refractive_index_at_589_nm_by_polarisation": {"across c": 2.01, "along c": 2.2}, "birefringence_at_long_wavelengths": 0.068, "birefringence_at_589_nm": 0.196, "abbe_number": null, "onset_of_direct_absorption_at_1_per_μm_eV": 2.3, "onset_above_band_gap_eV": 0.16, "onset_of_direct_absorption_at_10_per_μm_eV": 2.41, "direct_absorption_at_589_nm_per_μm": 0, "efficiency_of_an_ideal_solar_cell_0.5_μm_thick_by_direct_absorption_percent": 15.4}, "structure": {"cell": {"a": 6.274, "c": 7.025}, "sites": [["Na", "1a", 0, 0, 0], ["Pu", "1b", 0, 0, 0.5], ["Cl", "6k", 0.319, 0, 0.2823]], "relaxed_in": "r²SCAN+rVV10", "starting_structure": "a calculated one from the Alexandria database"}, "ground_state": {"method": "r²SCAN+rVV10", "program": "dft", "energy_above_hull_meV_per_atom": 102, "magnetic_order": "antiferromagnetic", "kind_of_order_is_decided_in_this_method": false}, "notes_on_the_results": {"notes": ["Every transition is moved up by 1.12 eV, which makes the least direct gap 2.20 eV, as in HSE06. The band gap in HSE06 is 2.15 eV, and without phonons nothing is absorbed between the two.", "The transition across r²SCAN+rVV10's least direct gap is forbidden or nearly so: its Kane energy 2|p|²/m is under 0.01 eV. The first transition at that point whose mean Kane energy is 1 eV or more lies 2.98 eV higher.", "Some polarisation reaches 1 per μm at 2.27 eV, and at 2.47 eV all of them do, a spread of 0.20 eV. By axis, it is first reached at 2.47 eV across c and 2.27 eV along c.", "Up to 9 eV, the mean ε₂, smoothed by 0.1 eV, has 6 peaks, of which the lowest in energy and the most prominent are 2.0 at 3.1 eV, 5.0 at 5.1 eV, 2.6 at 7.0 eV and 2.7 at 8.7 eV.", "The mean index doesn't rise from 656 nm to 486, where it is 2.01 and 2.00, so it has no Abbe number.", "Sunlight (AM1.5G) offers 11.6 mA/cm² above the band gap of 2.15 eV, of which a film 500 nm thick on a mirror, with no reflection at its front, absorbs 9.1 by direct transitions. With only the radiative loss of a perfect absorber with that gap, a film's efficiency would be 15.4%. That is as uncertain as the absorption near the edge.", "The shift exceeds the gap that it corrects, so the strength of the absorption near the edge is uncertain. Where that absorption is strong, the index is uncertain too, even at long wavelengths. In a magnet one shift for all transitions is crude, and those within an ion's own shell, which colour many such crystals, are missing. Local fields would lower the index and the absorption most for light polarised perpendicular to its chains. With Pu, spin–orbit coupling could lower the edge by anything from almost nothing to about 1.2 eV, and no value from this spectrum is corrected for that. If p, d or f levels of Pu form a band edge, spin–orbit coupling mixes them, which can brighten a weak or forbidden transition, though not one that parity forbids, and can shrink the spread between polarisations. r²SCAN+rVV10 misplaces the f levels of Pu, so the transitions from or to them are unreliable.", "The order of its spins splits polarisations that the given structure makes alike, so the spread of the onsets is unsure, and the birefringence may owe something to that order.", "The remaining notes are on the crystal's structure and ground state.", "The ground state's moments on plutonium are the spins alone, without the orbital moments that spin–orbit coupling brings. The real moments on plutonium, and their order, may be quite different, or they may vanish.", "The magnetic order is undecided, since the lowest states are too close to rank with confidence.", "The gap depends on the order: in r²SCAN+rVV10 and on the same k-points, another state, with a net moment of 3.0 μB per formula unit, has a gap that is 0.11 eV narrower."]}, "run_times": {"this_property": ["HSE06 single point with band energies, 3 runs (16 atoms, 18 k-points, spin-polarised): from 7.0 min (bands at 2 k-points) to 21 min (bands at 6 k-points) on 16 vCPUs, summing to 37 min.", "PBEsol+U single point, 3 runs (16 atoms, 6 k-points, spin-polarised): 29 s to 2.1 min each on 4 vCPUs (Intel Xeon), summing to 3.2 min.", "PBEsol+U search for the lowest filling of the orbitals (16 atoms, 6 k-points, spin-polarised, light settings): 3.3 min on 4 vCPUs (Intel Xeon).", "r²SCAN+rVV10 single point with independent-particle optics, 2 runs (16 atoms, 96 k-points, spin-polarised): 78 s (1 k-point for the optics, 50 empty bands) and 13 min (108 empty bands, k·p interpolation between the k-points) on 16 vCPUs (Intel Xeon).", "Together these used 14 vCPU-hours."]}}